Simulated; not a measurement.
{"formula": "CeGdCu2O2Se2", "space_group": "P4mm", "property": "Mössbauer parameters", "of": {"nucleus": "155Gd"}, "method": {"name": "r²SCAN", "program": "dft", "known_error": "In our tests its isomer shifts missed 17 measured ones by 0.02 mm/s on average, of a range of 0.7."}, "notes": ["The parameters are for atoms at rest. Velocities are for the γ ray of 86.5 keV. The coupling is eQVzz, for the ground level's tabulated quadrupole moment Q of +1270 mb (Stone, IAEA, INDC(NDS)-0833, 2021).", "The isomer shift is against a source in SmPd₃, from the density at the nucleus by a straight line that is fitted to the measured shifts of 17 sites. Thirteen of those sites are in closely related silicides, and none is in an oxide. In our tests on three metals, Vzz was 0.4 to 1.6 times the measured one.", "Spin–orbit coupling is left out, which can move the gradients at and beside Ce and Gd. In our tests it moved some heavy elements' by next to nothing, and Bi's in Bi₂Se₃ by over half.", "The gradients are those of the magnetic state, whose order, uneven filling of the orbitals or slight distortion can give a site a gradient or an asymmetry that the structure's symmetry forbids.", "The remaining notes are on the crystal's structure and ground state.", "r²SCAN leaves the 4f electron of trivalent Ce at the Fermi level, which can make an insulator a metal. A partly filled 4f shell has several states in r²SCAN, and a calculation can end in one that is up to 0.1 eV per atom above the lowest. r²SCAN binds monovalent Cu in oxides too weakly against divalent Cu and the metal, by about 0.1 eV for each Cu atom in our test against measurement. So it makes Cu₂O unstable against CuO and Cu, though the real one is stable.", "Beside the open 4f shell of trivalent Ce, Eu or Yb, the gap in r²SCAN usually opens at the 4f levels, and was 4 to 8 times too narrow in our tests on five oxides.", "r²SCAN can choose the wrong magnetic order, or give one to a crystal that really has none."], "caution": "The crystal's structure or ground state is in some doubt; see the notes after the results.", "structure": {"cell": {"a": 3.962, "c": 8.763}, "sites": [["Ce", "1a", 0, 0, 0], ["Gd", "1b", 0.5, 0.5, 0.2715], ["Cu", "2c", 0.5, 0, 0.6347], ["O", "2c", 0.5, 0, 0.1427], ["Se", "1a", 0, 0, 0.4609], ["Se", "1b", 0.5, 0.5, 0.8093]], "relaxed_in": "r²SCAN", "starting_structure": "a calculated one from the Open Quantum Materials Database"}, "values": {"sites": {"Gd": {"isomer_shift_mm_per_s": 0.55, "quadrupole_coupling_mm_per_s": 6.85, "Vzz_1e21_V_per_m2": 15.6, "asymmetry": 0.07, "Vzz_axis": "along c"}}}, "ground_state": {"method": "r²SCAN", "program": "dft", "energy_above_hull_meV_per_atom": 27, "magnetic_order": "ferrimagnetic", "kind_of_order_is_decided_in_this_method": false}, "notes_on_the_results": {"notes": ["No hyperfine field is given, since in our tests at Eu and Gd its contact part was 3 to 8 times the whole measured field.", "The remaining notes are on the crystal's structure and ground state.", "The magnetic order is undecided, since the lowest states are too close to rank with confidence.", "A distortion to a lower symmetry shifts atoms by up to 0.02 Å, which is averaged out in the structure that is given."]}, "run_times": {"this_property": ["r²SCAN single point with electric field gradients (16 atoms, 150 k-points, spin-polarised): 8.7 min on 16 vCPUs (Intel Xeon)."]}}